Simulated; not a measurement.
{"formula": "Sc2Ru5SiB2", "space_group": "P4/mbm", "property": "electric field gradients and quadrupole couplings", "method": {"name": "r²SCAN", "program": "dft", "known_error": "In our tests on 74 crystals, 83 quadrupole couplings of various elements lay typically 10% from the measured ones, and within 25% four times in five, though small ones can be far off."}, "notes": ["The gradients are for atoms at rest. Vzz is the tensor's principal value of largest size. A coupling is the size of eQVzz/h, for the isotope's tabulated quadrupole moment Q (Stone, IAEA, INDC(NDS)-0833, 2021). A site's number counts its element's sites in the structure's order."], "caution": "Some of these results are doubtful; see the notes after them.", "structure": {"cell": {"a": 9.245, "c": 2.986}, "sites": [["Sc", "4g", 0.1744, 0.6744, 0], ["Ru", "2c", 0, 0.5, 0.5], ["Ru", "8j", 0.0699, 0.2099, 0.5], ["Si", "2a", 0, 0, 0], ["B", "4g", 0.3751, 0.8751, 0]], "relaxed_in": "r²SCAN", "starting_structure": "a calculated one from the Alexandria database"}, "values": {"sites": {"Sc": {"Vzz_1e21_V_per_m2": -3.17, "asymmetry": 0.73, "isotope": "45Sc", "quadrupole_coupling_size_MHz": 16.8, "highest_NQR_line_MHz": 3.4}, "Ru1": {"Vzz_1e21_V_per_m2": 8.6, "asymmetry": 0.53, "isotope": "101Ru", "quadrupole_coupling_size_MHz": 95.7, "highest_NQR_line_MHz": 27.4}, "Ru2": {"Vzz_1e21_V_per_m2": 2.99, "asymmetry": 0.93, "isotope": "101Ru", "quadrupole_coupling_size_MHz": 33.3, "highest_NQR_line_MHz": 8.9}, "Si": {"Vzz_1e21_V_per_m2": 2.88, "asymmetry": 0.0}, "B": {"Vzz_1e21_V_per_m2": -0.06, "asymmetry": 0.21, "Vzz_axis": "at right angles to c", "isotope": "11B", "quadrupole_coupling_size_MHz": 0.055, "highest_NQR_line_MHz": 0.028}}}, "ground_state": {"method": "r²SCAN", "program": "dft", "energy_above_hull_meV_per_atom": 0, "magnetic_order": "none"}, "notes_on_the_results": {"notes": ["By Löwdin's projections, B's p orbital along the axis of Vzz holds 0.89 electrons, and the two across it 0.86 each on average. These counts move charge from anions to cations, so they compare only between sites with like neighbours, and to about 0.03 electron. In our tests an imbalance of under 0.2 electron followed the gradient poorly.", "At Sc, Ru1, Ru2 and Si, a coarser mesh of k-points may change the gradient by up to a quarter, or by 0.04 × 10²¹ V/m² where it is small.", "Where the asymmetry is near 1, Vzz's sign and axis say little."]}, "run_times": {"this_property": ["r²SCAN single point with electric field gradients, 2 runs (20 atoms): 14 s (352 k-points) and 18 s (700 k-points) on 16 vCPUs (AMD EPYC).", "r²SCAN single point (20 atoms, 352 k-points): 20 s on 16 vCPUs (AMD EPYC).", "Together these used 14 vCPU-minutes."]}}